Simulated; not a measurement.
{"formula": "RaSr2CoO5", "space_group": "I4/mcm", "property": "Bader charges", "method": {"name": "r²SCAN+U (U = 2.3 eV on Co), with Bader's analysis of the density", "program": "our DFT code", "known_error": "In our tests on over 100 crystals, our DFT code's and VASP's mean charges of an element differed by 0.01 e in the median, and by about 0.3 e at most, in perchlorates, where our DFT code's match a calculation with all the electrons."}, "notes": ["Sites are numbered by element in the order of the structure's list, and are given only where an element's atoms differ by 0.05 e or more.", "A Bader charge is not an oxidation state: in a salt it's usually smaller, and in an alloy it also counts how the atoms share the space.", "Our own script averages the atoms' charges, and gives any maximum of the density on a bond between two like atoms of a non-metal or metalloid to those atoms.", "The values leave out spin–orbit coupling.", "The remaining notes are on the crystal's structure and ground state.", "Nearly all the compounds of Ra from which the hull is built are copies of like elements' compounds, so a missing competing phase is likelier than usual.", "In our tests on oxides, the gap in r²SCAN with a U missed measured ones by 0.5 eV on average, and was about as often too wide as too narrow.", "r²SCAN+U can choose the wrong magnetic order, or give one to a crystal that really has none."], "structure": {"cell": {"a": 7.063, "c": 11.398}, "sites": [["Ra", "4a", 0, 0, 0.25], ["Sr", "8h", 0.1782, 0.6782, 0], ["Co", "4b", 0, 0.5, 0.25], ["O", "4c", 0, 0, 0], ["O", "16l", 0.1374, 0.6374, 0.3515]], "relaxed_in": "r²SCAN+U (U = 2.3 eV on Co)", "starting_structure": "a guess, made by putting other elements into another crystal's structure, with its cell estimated from like compounds, by learned potentials and a fit to DFT's volumes"}, "values": {"mean_charges_e": {"Ra": 1.6, "Sr": 1.59, "Co": 1.64, "O": -1.28}, "charges_of_unlike_sites_e": {"O1": -1.47, "O2": -1.24}, "mean_basin_volumes_Å3": {"Ra": 25.5, "Sr": 16.4, "Co": 8.9, "O": 15.0}}, "ground_state": {"method": "r²SCAN+U", "program": "our DFT code", "energy_above_hull_meV_per_atom": 0, "magnetic_order": "antiferromagnetic"}, "run_times": {"this_property": ["Our DFT code, r²SCAN+U single point with Bader charges (36 atoms, 64 k-points, spin-polarised): 90 s on 16 vCPUs (Intel Xeon)."]}}